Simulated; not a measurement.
{"property": "binding of a point defect to a dislocation", "host": "AlAs", "host_structure": "zinc-blende", "dislocation": "90° Shockley partial", "burgers_vector": "1/6⟨112⟩, 2.32 Å long", "line": "⟨110⟩", "glide_plane": "{111}", "core": "As core", "form": "glide set, with the double-period reconstruction", "defect": "C in place of As", "series": ["Substitutes for As, and its vacancy, at the 90° Shockley partial (As core; double period) in AlAs, by defect", "C in place of As at the dislocations of AlAs, by dislocation"], "definition": "The defect's energy in the perfect crystal less that at its best place found at the core, each over the same cell without it, so that a positive value means attraction. The defect is defined by the atoms added and removed, and may take any shape. The main value has the Fermi level at the middle of each method's own gap, and on each side the charge that HSE06 makes stable there, among those found. The cores' own bands keep their filling.", "cell": "A periodic cell of 576 atoms, 16.1 Å long along the line, has two straight dislocations of opposite sign, joined by a ribbon of intrinsic stacking fault. Each lies 20 Å from the nearest other, and the cell was strained to cancel its mean stress, except along the line. The two cores are chemically unlike, and can carry opposite charges, which shifts each one's electrostatic potential. One dislocation takes the defect.", "method": "Plane-wave PAW DFT in our DFT code, at 0 K, with no vibrations or spin–orbit coupling. Every run has a cutoff of 330 eV (the middle of its fade, and below the program's default for many elements), with our DFT code's larger frozen core for As, and Gaussian smearing of 0.01 eV. r²SCAN relaxed the structures, at its own lattice. The values in HSE06 and a dielectric-dependent r²SCAN hybrid (12.1% exact exchange, which is 1/ε∞ in r²SCAN) are single points on those. Each supercell's energy follows our DFT code's search for lower electronic states, magnetic ones included. The reference is a perfect supercell of 576 atoms with the same length along the line. Forces are under 0.02 eV/Å, at the k-point (¼, ¼, ¼). Charged cells have Kumagai and Oba's correction, with r²SCAN's static permittivity (a mean of 10.3), and the two cells are aligned by the potential at the atoms farthest from the cores. A charge counts only where our own test finds its carriers bound to the defect, and not spread through the cell or along a core. A carrier that only a hybrid's own relaxation would trap is missed.", "search": "At the core the learned potential PET-MAD made 64 relaxations, from unlike sites and from random leaps. At each charge of the main search another learned potential relaxed 44 starts. DFT relaxed 19 structures: the lowest of those and some sites picked for their strain or bonding, and at other charges its own lowest and some with a bond opened. The perfect crystal was searched likewise, with 3 in DFT.", "known_errors": "This kind of calculation missed its small check against measurements. In Si, r²SCAN binds neutral O 44% and neutral B 90% more strongly than measured, and neutral Au 53% more weakly, though measurements average over sites. A weaker check of sites, mostly against images of nitride alloys, passed with 9 of 10: in eight cases in GaN, AlN and diamond (four from one experiment) r²SCAN puts the solute on the observed side of the core, as its size alone would, and in GaN it picks the dislocation that gathers more Al, but not the one that gathers more Mg. Binding energies in other hosts, and the charge levels, are unchecked. In 15 repeats, a cell with 1.8 times the atoms changed r²SCAN's binding by 0.025 eV (3%) on average, and by up to 0.08 eV (20%) for a charged dopant in GaAs. In 5, a longer line changed it by 0.016 eV (1%) on average. In 29 random cases, two searches from different seeds, one twice as wide and neither with exchanges of atoms, gave main values within 0.05 eV in 25. For a vacancy and an interstitial in SiC they differed by 0.6 and 0.7 eV (19 and 66%). In 6 cases the energy at some charge differed by over 0.1 eV, so the other charges and the levels are less sure. On 67 bindings in 14 semiconductors, r²SCAN in VASP differed by 0.024 eV (2%) on average, and at most by 0.18 eV (43%), for Cu in InP. That leaves out five in which VASP ended in another spin state, and those in which it gave no value. In 58 tests of r²SCAN, PBEsol and RPBE on small cells, these settings gave forces within 0.5% of those at 600 eV with the default cores.", "doubts": ["A charged defect's binding here includes the electrostatic potential of a charged line, which depends on the distance to the other core, and in a real crystal on its screening."], "charge": {"at_the_core": -1, "in_the_perfect_crystal": -1}, "binding_energy_eV": {"r²SCAN": 0.98, "HSE06": 0.98, "dielectric-dependent r²SCAN hybrid": 1.02}, "agreement": "All find attraction. They span 0.04 eV, or 4% of their mean size.", "by_charge": {"+1": {"r²SCAN at the core": "changes the other dislocation's bonds, probably by passing carriers to it", "r²SCAN in the perfect crystal": "leaves holes in a band"}, "0": {"r²SCAN at the core": "leaves holes in a band", "r²SCAN in the perfect crystal": "leaves holes in a band"}, "−1": {"r²SCAN at the core": "4 Al at 1.96–1.99 Å, 0.0 μB", "r²SCAN in the perfect crystal": "4 Al at 2.02 Å, 0.0 μB", "binding_eV": {"r²SCAN": 0.98, "HSE06": 0.98}}, "−2": {"r²SCAN at the core": "4 Al at 1.96–1.99 Å, 1.0 μB, but not stable while the clean core is neutral, so the core itself may hold these carriers", "r²SCAN in the perfect crystal": "not calculated"}, "−3": {"r²SCAN at the core": "4 Al at 1.96–1.99 Å, 0.0 μB, but not stable while the clean core is neutral, so the core itself may hold these carriers", "r²SCAN in the perfect crystal": "not calculated"}}, "charge_levels": {"about": "Transitions between the charges that count, in eV above the perfect crystal's valence edge, so with no shallow, hydrogen-like ones. HSE06 has only the charges that r²SCAN makes stable in or near its gap, at the core or in the crystal. The core's are given only within the window in which the clean core stays neutral, as judged by the clean array's bands and by opening a bond to trap two carriers. Here it's narrowed by a deeper trap, which separate runs found by relaxing a guest's charged form without the guest.", "r²SCAN": {"crystal's_gap": 1.81, "in_the_perfect_crystal": "none found", "window": [0.78, 0.96], "at_the_core": "none found", "binding_eV_with_the_Fermi_level_at_the_window's_ends": [0.98, 0.98]}, "HSE06": {"crystal's_gap": 2.09, "in_the_perfect_crystal": "none found", "window": [0.77, 1.23], "at_the_core": "none found", "binding_eV_with_the_Fermi_level_at_the_window's_ends": [0.98, 0.98]}}, "by_place": {"about": "r²SCAN's binding at each unlike place that it relaxed, with the charge −1 there and in the perfect crystal.", "columns": ["x from the core's middle (Å)", "y", "the clean site's volume (% over the crystal's)", "nearest atoms", "binding (eV)"], "rows": [[-2.1, -3.7, -6.1, "4 Al at 1.96–1.99 Å", 0.98], [1.3, -3.7, -5.3, "4 Al at 1.97–2.00 Å", 0.85], [1.3, -3.7, -4.7, "4 Al at 1.98–2.01 Å", 0.71], [-9.1, 9.6, 0.1, "4 Al at 2.02 Å", 0.01, "between the dislocations"], [0.9, -0.5, 2.0, "3 Al + 1 As at 1.99–2.15 Å", -0.1], [0.4, 3.0, 6.3, "4 Al at 2.03–2.08 Å", -0.16]]}, "structures_in_r²SCAN": {"about": "Of the main states. Atoms are given in Å from the guest, with z along the line, and at the core y normal to {111}. The crystal's nearest neighbours are 2.46 Å apart. A Löwdin charge depends on its basis, and suits only a comparison of the two places.", "clean_core": {"period_ang": 8.03, "in_8.03_ang_of_line": {"rings_of_3_4_5_or_7_atoms": {"5": 4, "7": 8}, "atoms_without_their_four_usual_neighbours": {"As bonded to 3 Al and 1 As": 4}}, "shortest_and_longest_bonds_ang": {"Al–As": [2.39, 2.56], "As–As": [2.51, 2.51]}, "least_and_greatest_bond_angle_deg": [94, 133]}, "at_the_core": {"ang_from_the_core's_middle": 4.3, "side": "the extra half-plane's (compressed)", "clean_site's_Voronoi_volume_percent_over_the_crystal's": -6.1, "clean_site's_neighbours": {"Al": 4}, "electron's_potential_energy_at_the_clean_site_over_the_far_atoms'_eV": -0.12, "nearest_atoms": "4 Al at 1.96–1.99 Å", "ang_off_its_site": 0.06, "host_atoms_that_moved_over_0.3_bonds": 0, "Lowdin_charge_e": -1.09, "moment_added_to_the_cell_muB": 0.0, "charge_correction_eV": 0.06, "atoms": ["C 0.00 0.00 0.00", "Al 1.83 0.68 0.19", "Al -0.90 0.69 1.62", "Al -0.02 -1.99 -0.02", "Al -0.82 0.75 -1.65", "As 1.64 3.18 0.75", "As -0.66 3.18 1.71", "As 3.30 0.02 -1.74", "As -3.21 0.16 -1.99", "As -3.27 0.12 1.94", "As 1.08 -3.09 1.94", "As -2.24 -3.09 -0.02", "As 1.07 -3.11 -1.95", "As 3.30 0.04 2.07", "As 0.06 0.15 3.91", "As 0.06 0.14 -3.91", "As -0.64 3.29 -2.06"]}, "in_the_perfect_crystal": {"nearest_atoms": "4 Al at 2.02 Å", "ang_off_its_site": 0.0, "host_atoms_that_moved_over_0.3_bonds": 0, "Lowdin_charge_e": -1.05, "moment_added_to_the_cell_muB": 0.0, "charge_correction_eV": 0.06, "atoms": ["C 0.00 0.00 0.00", "Al 0.00 -2.02 0.00", "Al 1.90 0.67 0.00", "Al -0.95 0.67 1.65", "Al -0.95 0.67 -1.65", "As 1.12 -3.19 1.94", "As -3.37 0.01 1.96", "As 1.12 -3.19 -1.94", "As -2.24 -3.19 0.00", "As -1.13 3.17 1.96", "As -3.37 0.01 -1.97", "As -1.13 3.17 -1.97", "As 3.39 0.01 1.94", "As 2.27 3.17 0.00", "As 3.38 0.01 -1.94", "As -0.02 0.01 3.91", "As -0.02 0.01 -3.92"]}}, "run_times": ["r²SCAN relaxation of the host alone in the dipole's cell, with a search for lower electronic states, in our DFT code (576 atoms): 30 s on one H100.", "a search of a defect's sites and shapes, with the learned potential PET-MAD, 2 runs (576 atoms): 243 to 279 s each on 16 vCPUs (AMD EPYC).", "r²SCAN relaxation of the defect in the dipole's cell, with a search for lower electronic states, in our DFT code, 19 runs (576 atoms): 30 to 244 s each on one H100.", "relaxations with a learned potential, and not DFT, 8 runs (576 atoms): 3 to 28 s each on one shared H100.", "r²SCAN relaxation of the host after the guest has left, in the dipole's cell, with a search for lower electronic states, in our DFT code (576 atoms): 40 s on one H100.", "HSE06 single point of the defect in the dipole's cell, with a search for lower electronic states, in our DFT code, 2 runs (576 atoms): 50 to 53 s each on one H100.", "HSE06 single point of the host alone in the dipole's cell, with a search for lower electronic states, in our DFT code (576 atoms): 49 s on one H100.", "r²SCAN relaxation of carriers that the clean core traps, in the dipole's cell, with a search for lower electronic states, in our DFT code, 2 runs (576 atoms): 32 to 213 s each on one H100.", "HSE06 single point of carriers that the clean core traps, in the dipole's cell, with a search for lower electronic states, in our DFT code (576 atoms): 50 s on one H100.", "dielectric-dependent r²SCAN hybrid single point of the defect in the dipole's cell, with a search for lower electronic states, in our DFT code (576 atoms): 70 s on one H100.", "dielectric-dependent r²SCAN hybrid single point of the host alone in the dipole's cell, with a search for lower electronic states, in our DFT code (576 atoms): 77 s on one H100.", "r²SCAN relaxation of the host alone in the perfect supercell, with a search for lower electronic states, in our DFT code (576 atoms): 24 s on one H100.", "r²SCAN relaxation of the defect in the perfect supercell, with a search for lower electronic states, in our DFT code, 3 runs (576 atoms): 28 to 49 s each on one H100.", "HSE06 single point of the defect in the perfect supercell, with a search for lower electronic states, in our DFT code (576 atoms): 48 s on one H100.", "HSE06 single point of the host alone in the perfect supercell, with a search for lower electronic states, in our DFT code (576 atoms): 50 s on one H100.", "dielectric-dependent r²SCAN hybrid single point of the defect in the perfect supercell, with a search for lower electronic states, in our DFT code (576 atoms): 70 s on one H100.", "dielectric-dependent r²SCAN hybrid single point of the host alone in the perfect supercell, with a search for lower electronic states, in our DFT code (576 atoms): 72 s on one H100."]}